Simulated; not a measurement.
{"formula": "SrZn2(AsO4)2", "space_group": "P2_1/c", "property": "point defect", "of": {"defect": "Al on Zn's site", "site": ["Zn", "4e", 0.0769, 0.6851, 0.0485]}, "method": {"name": "DD-RSH-CAM supercell at one k-point, with the atoms held where r²SCAN left them after a search in PBEsol, and corrected for its size", "program": "VASP 6.6.1, with our DFT code for the band gap and the permittivities, and pydefect 0.10.1 for the correction", "known_error": "Seventeen donors' levels were 0.19 eV from measured ones on average, but the six deeper than 0.1 eV were 0.4 off and the worst 1.7."}, "notes": ["Charges from +1 to −1 were calculated, in a supercell of 104 atoms whose images lie 12.4 Å apart. There, at one mean-value k-point, away from Γ, VASP relaxed twelve defect structures with PBEsol, and then, with r²SCAN, the best at each charge that the defect held. A relaxation stops, often at its first step in the second functional, once it is predicted to gain under 4 meV more in the first or 8 meV in the second, and that gain is counted. One that runs out of steps may have up to 50 meV left. The size correction (after Kumagai and Oba) uses a static permittivity of 7.1 to 7.6 by axis. Of two sites it is on the one that is lowest at a charge of +1, by 0.03 eV in PBEsol. Its other charges were started only there, and on another site its levels may differ.", "VASP then ran DD-RSH-CAM on four of the defect's structures and on the perfect cell, with the atoms held. Those are the states that were stable in r²SCAN or might become so, and the hybrid hasn't tested any other charge. The valence-band top is the perfect cell's highest level, moved by r²SCAN's step from its k-point to the true top, and the gap of 7.7 eV is DD-RSH-CAM's by our DFT code. DD-RSH-CAM's share of exact exchange falls from 100% at short range to 35% at long range, which is the inverse of the crystal's electronic permittivity, and is half way between at 0.4 Å.", "Only the nearest neighbours are listed, so longer bonds may be left out.", "In our tests on nine oxides of Zn, Cd or main-group metals, DD-RSH-CAM's gap was always wider than the measured one, by 0.7 eV on average. So this gap may be too wide, and levels may lie nearer one edge or both than is given.", "The remaining notes are on the crystal's structure and ground state.", "The gap in r²SCAN is typically 20 to 30% too narrow, by our tests."], "caution": "Some of these results are doubtful; see the notes after them.", "structure": {"cell": {"a": 8.597, "b": 9.753, "c": 9.278, "beta": 92.06}, "sites": [["Sr", "4e", 0.2487, 0.0834, 0.1149], ["Zn", "4e", 0.0769, 0.6851, 0.0485], ["Zn", "4e", 0.4276, 0.0735, 0.7217], ["As", "4e", 0.0595, 0.0827, 0.7512], ["As", "4e", 0.4503, 0.7033, 0.062], ["O", "4e", 0.0195, 0.0647, 0.312], ["O", "4e", 0.0607, 0.6255, 0.6151], ["O", "4e", 0.0693, 0.2002, 0.6189], ["O", "4e", 0.2382, 0.0664, 0.8324], ["O", "4e", 0.2832, 0.6322, 0.0002], ["O", "4e", 0.4164, 0.2056, 0.5677], ["O", "4e", 0.4283, 0.6331, 0.6186], ["O", "4e", 0.4746, 0.1037, 0.3025]], "relaxed_in": "r²SCAN", "starting_structure": "a measured one from the Crystallography Open Database"}, "values": {"host_band_gap_eV": 7.7, "stable_charges": [1, -1], "transition_levels": [{"charges": "+1/-1", "above_valence_band_eV": 6.56, "below_conduction_band_eV": 1.14}]}, "ground_state": {"method": "r²SCAN", "program": "our DFT code", "energy_above_hull_meV_per_atom": 0, "magnetic_order": "none"}, "notes_on_the_results": {"notes": ["As the Fermi level rises through the gap, the defect's charge goes from +1 to −1. (+1/−1) lies 6.56 eV above the valence-band top and 1.14 eV below the conduction-band bottom. It takes more than one electron at once (negative U), and there the charge 0 lies 0.52 eV higher.", "Counting from the valence-band top, the study from r²SCAN's energies, in HSE06's gap of 5.1 eV, has (+1/0) at 3.89 eV; (0/−1) unsettled at 4.43 eV. That puts (+1/0) 1.19 eV below HSE06's conduction-band bottom. That study's energy at a charge of 0 isn't plain r²SCAN's, whose self-interaction tends to spread a carrier. The trapped electron's energy is taken from its orbital, as calculated in the same structure without that carrier. Not all of that study's levels are settled.", "At a charge of +1, it has 4 O at 1.76 to 1.78 Å, where Zn had 4 O at 1.92 to 1.97 Å. At a charge of −1, it has 5 O at 1.78 to 2.11 Å, where Zn had 4 O at 1.92 to 1.97 Å, and lies 0.7 Å off the site, and 2 O atoms have moved 1.0 Å off their sites.", "At a charge of −1, DD-RSH-CAM leaves a force of 1.7 eV/Å, net of any in the perfect cell, on an atom, so that state might gain up to some tenths of an eV by relaxing. With self-interaction taken out, the study in r²SCAN traps an electron 1.19 eV from the conduction-band bottom, at a charge of 0. Methods can differ by half an eV or more on such a carrier, even on one structure.", "At a charge of −1 the extra electrons spread widely from each of the search's usual starting structures that settled in PBEsol, whose conduction band lies too low. So four distorted starting structures were relaxed again at a k-point where that band lies 0.46 eV higher. The lowest structure that kept those electrons localised was relaxed in r²SCAN at the usual k-point, and kept them there too."]}, "run_times": {"this_property": ["Our DFT code, r²SCAN DFPT permittivity and Born charges with their ground state (52 atoms, 16 k-points, further k-points of its own for the field's response): 70 s on 16 vCPUs (AMD EPYC).", "Our DFT code, RPA@r²SCAN dielectric matrix at one q-point with its ground state (52 atoms, 1 k-point, 3,243 empty bands, 100 eV screening cutoff): 3.5 min on 16 vCPUs (AMD EPYC).", "Our DFT code, DD-RSH-CAM single point (52 atoms, 8 k-points): 4.0 min on 32 vCPUs (AMD EPYC).", "Our DFT code, r²SCAN single point (52 atoms, 16 k-points): 14 s on 16 vCPUs (AMD EPYC).", "Our DFT code, HSE06 single point (52 atoms, 8 k-points): 3.6 min on 32 vCPUs (AMD EPYC).", "Our DFT code, r²SCAN single point with band energies (52 atoms, 36 k-points, bands at 4 k-points): 24 s on 16 vCPUs (AMD EPYC).", "Our DFT code, r²SCAN DFPT Γ-point phonons, permittivity and Born charges with their ground state (52 atoms, 16 k-points, further k-points of its own for the field's response): 5.8 min on 16 vCPUs (AMD EPYC).", "pydefect, finite-size charge corrections, 21 runs: 2 to 3 s each on 4 vCPUs, summing to 54 s.", "Its runs, timed or not, include those on the perfect crystal, and the semilocal search for the defect's structures."]}}